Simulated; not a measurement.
{"formula": "KOs2O6", "space_group": "Fd-3m", "property": "the elastic constants, and the bulk, shear and Young's moduli, in a hybrid", "method": {"name": "small strains in a hybrid, starting from the crystal as relaxed in r²SCAN0", "program": "dft", "run_in": "r²SCAN0", "in_general": "The crystal is strained slightly along each independent direction, in the hybrid that relaxed it and its own magnetic order. Each cell's atoms are relaxed on a coarse k-mesh, and r²SCAN's change of stress on a fine one corrects for that, except in a magnetic or correlated insulator, or where a strain nearly closes r²SCAN's gap. The moduli are Hill's means at 0 K. The DFT code relaxes the crystal and each strained cell's atoms, and gives the stresses. Our own scripts combine them and fit the constants.", "caveats": ["Those differ slightly, which adds to the error of any difference between the runs, and can by itself fail a check."]}, "caution": "Some of these results are doubtful; see the notes after them.", "structure": {"origin_choice": 2, "cell": {"a": 10.034}, "sites": [["K", "8a", 0.125, 0.125, 0.125], ["Os", "16d", 0.5, 0.5, 0.5], ["O", "48f", 0.4332, 0.125, 0.125]], "relaxed_in": "r²SCAN0", "starting_structure": "a measured one from the Crystallography Open Database"}, "values": {"bulk_modulus_in_GPa": null, "shear_modulus_in_GPa": null, "Young's_modulus_in_GPa": null}, "notes_on_the_results": {"notes": ["The DFT code strained the relaxed crystal in r²SCAN0. Its largest moment is 1.07 μB. Its stresses are corrected for a coarse k-mesh by runs of r²SCAN. r²SCAN has next to no gap there, so that correction is rough. With unscreened exchange a metal's shear constants may be further off. In our tests of HSE06 on six metals, a third fewer k-points along each axis of the coarse mesh moved the bulk modulus by up to 1% and the shear modulus by up to 17%. None of the six had moments, and a magnet's moduli may move more.", "Stiffness: a strain of about 2% moves atoms by up to 0.30 Å, too far for the stresses to be taken as linear in it, so there are no reliable elastic constants. The crystal is very soft along that motion, or unstable. Atoms of the site K move furthest, one of them roughly along c, under the strain ε₃ = +2%, ε₆ = −3%.", "A linear fit to the stresses all the same gives, in GPa, C₁₁ = 211, C₁₂ = 101, C₄₄ = 86.0 (atoms relaxed under strains of about 2%, averaged over magnetic domains). Hill's mean of those gives a bulk modulus of 138 GPa and a shear modulus of 71.8 GPa. These numbers may be far off, and don't count as results."], "on_the_method": {"caveats": ["r²SCAN has next to no gap there, so that correction is rough. With unscreened exchange a metal's shear constants may be further off. In our tests of HSE06 on six metals, a third fewer k-points along each axis of the coarse mesh moved the bulk modulus by up to 1% and the shear modulus by up to 17%."]}}, "run_times": {"this_calculation": ["r²SCAN relaxation in a fixed cell for the elastic constants, 10 runs (36 atoms, 384 k-points, spin-polarised): from 12 min (6 steps) to 2.4 h (15 steps) on 16 vCPUs, summing to 9.9 h.", "r²SCAN0 relaxation in a fixed cell for the elastic constants (36 atoms, 8 k-points, spin-polarised, 6 steps): 19 min on 16 vCPUs (Intel Xeon).", "r²SCAN0 relaxation in a fixed cell for the elastic constants, 4 runs (36 atoms, 8 k-points, spin-polarised): from 2.4 min (8 steps) to 5.9 min (9 steps) on 16 vCPUs, summing to 16 min.", "r²SCAN single point for the elastic constants, 14 runs (36 atoms, spin-polarised): from 14 s (8 k-points) to 31 s (18 k-points) on 4 vCPUs (AMD EPYC), summing to 5.3 min.", "r²SCAN single point for the elastic constants, 4 runs (36 atoms, 18 k-points, spin-polarised): 14 to 29 s each on 16 vCPUs, summing to 83 s.", "r²SCAN single point for the elastic constants, 10 runs (36 atoms, 384 k-points, spin-polarised): 2.2 to 10 min each on 16 vCPUs, summing to 63 min.", "r²SCAN0 single point for the elastic constants, 4 runs (36 atoms, 18 k-points, spin-polarised): 86 s to 3.3 min each on 32 vCPUs, summing to 9.1 min.", "Together these used 190 vCPU-hours."]}}